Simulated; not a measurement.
{"formula": "MnIrPdAl", "space_group": "I-4m2", "property": "relaxed structure and formation energy", "method": {"name": "r²SCAN", "program": "our DFT code", "known_error": "On magnetic metals in our tests, it missed measured formation enthalpies by 0.08 eV per atom and volumes by 2% on average. Its competing phases and elements may have used any of our builds. Put on one zero, their energies agreed within 0.13 meV per atom in nine of ten, but about one magnetic run in fifty ended in another state."}, "notes": ["A learned potential took the relaxation's first steps, and DFT finished it. No distortion of lower symmetry was looked for, except any that an order of spins or orbitals brings, so the crystal may be unstable against one.", "The values with spin–orbit coupling rest on a further run, with no atom moved and the spins started along c. All the others leave it out. In our tests on six compounds, our DFT code and VASP differed by 0.01 eV per atom on average in the coupling's effect on the formation energy.", "The hull is built from a list of measured and predicted phases of these elements, in the same method. Most of those were relaxed by a learned potential and then loosely by DFT, which in a few left the potential's cell as it was.", "In our tests the cohesive energies of 22 transition metals missed by 0.4 eV per atom on average, and a compound carries its elements' errors in proportion.", "The states at the Fermi level are averaged over about 0.1 eV.", "Our list of phases has no other structure of this formula, so none was compared.", "r²SCAN can give a metal moments that are too large, or that the real one lacks, and can choose the wrong order."], "caution": "Some of these results are doubtful; see the notes after them.", "values": {"formation_energy_eV_per_atom": -0.746, "energy_above_hull_meV_per_atom": 44, "cohesive_energy_eV_per_atom": 5.26, "band_gap_eV": 0.0, "states_at_fermi_level_per_eV_per_atom": 0.14, "unenhanced_sommerfeld_coefficient_mJ_per_K2_per_mol_of_atoms": 0.32, "density_g_per_cm3": 11.24, "volume_Å3_per_atom": 14.05, "magnetic_order": "antiferromagnetic", "kind_of_order_is_decided_in_this_method": true, "net_moment_μB_per_formula_unit": 0.0, "formation_energy_with_spin_orbit_eV_per_atom": -0.733, "band_gap_with_spin_orbit_eV": 0.0, "states_at_fermi_level_with_spin_orbit_per_eV_per_atom": 0.14, "dimensions_of_bonding": 3, "is_polar": false, "nearest_neighbours_Å": {"Ir–Al": 2.64, "Mn–Ir": 2.64, "Mn–Pd": 2.64}, "neighbours": {"Mn": "4 Ir at 2.64 Å, 4 Pd at 2.64 Å and 4 Al at 2.93 Å", "Ir": "4 Mn at 2.64 Å, 4 Al at 2.64 Å and 4 Pd at 2.93 Å", "Pd": "4 Mn at 2.64 Å, 4 Al at 2.64 Å and 4 Ir at 2.93 Å", "Al": "4 Ir at 2.64 Å, 4 Pd at 2.64 Å and 4 Mn at 2.93 Å"}, "lowest_mixture_of_other_formulas": [{"formula": "IrAl", "space_group": "Pm-3m", "share_of_atoms": 0.5, "formation_energy_eV_per_atom": -1.037, "structure_is_from": "the Materials Project"}, {"formula": "MnPd", "space_group": "P4/mmm", "share_of_atoms": 0.5, "formation_energy_eV_per_atom": -0.544, "structure_is_from": "the Materials Project"}], "energy_above_that_mixture_meV_per_atom": 44}, "structure": {"cell": {"a": 4.14, "c": 6.56}, "sites": [["Mn", "2a", 0, 0, 0], ["Ir", "2c", 0, 0.5, 0.25], ["Pd", "2d", 0, 0.5, 0.75], ["Al", "2b", 0, 0, 0.5]], "relaxed_in": "r²SCAN", "before_relaxation": {"source": "a calculated one from the Alexandria database", "space_group": "F-43m", "cell": {"a": 6.121}, "sites": [["Mn", "4a", 0, 0, 0], ["Ir", "4c", 0.25, 0.25, 0.25], ["Pd", "4d", 0.75, 0.75, 0.75], ["Al", "4b", 0.5, 0.5, 0.5]]}}, "notes_on_the_results": {"notes": ["The crystal's relaxation began in space group F-43m with 4 atoms in the primitive cell, and didn't keep that symmetry.", "The formation energy is relative to antiferromagnetic δ-Mn (lower in r²SCAN than its usual form), fcc Ir, fcc Pd (ferromagnetic in r²SCAN, unlike the real metal; the moments lower that metal by about 10 meV per Pd atom) and fcc Al.", "Against the structure on which the magnetic orders were first compared, the lowest one's relaxation strains the crystal by up to 7.5%.", "Its electrons could fill whole bands, but these overlap the next by at least 1.45 eV."]}, "run_times": {"relaxation_and_ground_state": ["The learned potential PET-OMat, first guess at the structure, which DFT may not use (4 atoms): 7 s on 4 vCPUs (Intel Xeon).", "Our DFT code, r²SCAN single point, 9 runs (spin-polarised): from 4 s (4 atoms, 8×8×8 k-mesh, light settings) to 21 s (8 atoms, 720 k-points) on 4 vCPUs, summing to 99 s.", "Our DFT code, r²SCAN relaxation (4 atoms, 9×9×9 k-mesh, spin-polarised, 4 steps): 12 s on 4 vCPUs (Intel Xeon).", "Our DFT code, r²SCAN relaxation, 5 runs (spin-polarised): from 12 s (4 atoms, 16×16×16 k-mesh, 4 steps) to 23 s (8 atoms, 384 k-points, 7 steps) on 16 vCPUs, summing to 80 s.", "Our DFT code, r²SCAN single point with band energies (8 atoms, 720 k-points, bands at 186 k-points, spin-polarised): 22 s on 16 vCPUs (AMD EPYC).", "Our DFT code, r²SCAN single point with density of states (8 atoms, 245 k-points, 1,960-point k-mesh for the density of states, spin-polarised): 17 s on 16 vCPUs (AMD EPYC).", "Our DFT code, r²SCAN+SOC single point with density of states (8 atoms, 245 k-points, 1,960-point k-mesh for the density of states): 21 s on 16 vCPUs (AMD EPYC).", "Together these used 45 vCPU-minutes."]}}